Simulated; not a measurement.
{"formula": "TaRe3Be8", "space_group": "P3m1", "property": "orbital make-up of the electronic states", "method": {"name": "r²SCAN, with Löwdin's projections of the states", "program": "our DFT code", "known_error": "In our tests on 61 crystals, our DFT code and VASP agreed within 0.05 eV on a centre and 1 point on a share nine times in ten, but another choice of orbitals often changes a share by 10 to 60% of itself, and typically moves a centre by 0.1 eV, or by 0.3 for an early metal's d and 0.7 for a metal's p."}, "notes": ["Our DFT code projects the states on free atoms' orbitals, made orthogonal by Löwdin's method, and our own script averages over energy, so counts and shares are approximate.", "A shell's centre is the mean energy of the middle 80% of its filled states, over all its element's atoms, and its marks are the means around their 10% and 90% points. Its count includes its share of the bonds, so a formally empty shell has one too.", "Energies are from the Fermi level, and states are counted down to −12 eV, or −17 for Ta 5d. A shell may have gaps between its marks, so its centre is a mean and needn't be a level. Weight in a distant band can pull a mark far out, and the centre too.", "Densities of states are of both spins, and are converged to about 5%, except beside narrow peaks and in dips. Those at the Fermi level are averaged over about 0.1 eV, so beside a steep edge they take in its tail.", "The rest of the states lies in shells that aren't named, such as most elements' outer s, or in no orbital, as between the atoms. Most metals' empty p shells aren't projected on, so their neighbours' counts and shares take in part of that weight.", "These states are calculated without spin–orbit coupling, which would split Re 5d and Ta 5d."], "values": {"filled_shells": {"Ta 5d": {"electrons_per_atom": 3.9, "centre_eV": -3.01, "lower_mark_eV": -6.1, "upper_mark_eV": -1.0}, "Re 5d": {"electrons_per_atom": 5.8, "centre_eV": -3.38, "lower_mark_eV": -6.0, "upper_mark_eV": -1.2}}, "states_at_the_fermi_level_per_eV_per_atom": 0.22, "mean_states_per_eV_per_atom_in_ranges_from_the_fermi_level": {"−1.5 to 0 eV": 0.23, "−0.3 to 0 eV": 0.24, "0 to 0.3 eV": 0.24, "0 to 1.5 eV": 0.31}, "shares_at_the_fermi_level_percent": {"Re 5d": 57, "Ta 5d": 17, "the rest": 26}, "states_at_the_fermi_level_per_eV_per_atom_of_its_element": {"Ta 5d": 0.46, "Re 5d": 0.52}}, "structure": {"cell": {"a": 4.402, "c": 7.226}, "sites": [["Ta", "1a", 0, 0, 0], ["Re", "1a", 0, 0, 0.3759], ["Re", "1b", "1/3", "2/3", 0.4996], ["Re", "1b", "1/3", "2/3", 0.8696], ["Be", "1c", "2/3", "1/3", 0.4391], ["Be", "1c", "2/3", "1/3", 0.9338], ["Be", "3d", 0.4968, 0.5032, 0.1926], ["Be", "3d", 0.8358, 0.1642, 0.6823]], "relaxed_in": "r²SCAN", "starting_structure": "a calculated one from the Alexandria database"}, "ground_state": {"method": "r²SCAN", "program": "our DFT code", "energy_above_hull_meV_per_atom": 3, "magnetic_order": "none"}, "notes_on_the_results": {"notes": ["Within 1.5 eV of the Fermi level the density of states, per eV and atom and averaged over about 0.1 eV, is highest (0.40) at −0.90 eV. It stays above half of that from −1.18 to −0.68 eV. Within 1.5 eV of the Fermi level it is lowest (0.14) at −0.55 eV."]}, "run_times": {"this_property": ["Our DFT code, r²SCAN single point with density of states (12 atoms, 405 k-points, 2,601-point k-mesh for the density of states): 9 s on 16 vCPUs (AMD EPYC)."]}}